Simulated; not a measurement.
{"material": "amorphous In₈₀Si₂₀ oxide", "family": "amorphous oxide semiconductors", "design": {"base": "In", "second": "Si", "second_percent": 20, "third": null, "third_percent": 0, "fourth": null, "fourth_percent": 0}, "nominal_atomic_percent": {"In": 30.77, "O": 61.54, "Si": 7.69}, "method": "One cell of this glass, which learned potentials quenched from the melt and DFT then relaxed. One cell's values scatter about the glass's. Springs kept the hot anions from pairing. So fast a quench leaves more disorder than a real glass has, and the composition may really crystallise or unmix. VASP then calculated the cells in r²SCAN+rVV10 at one k-point, without spin. A cell counts as relaxed if no force is over 0.15 eV/Å. A learned potential proposes how the ions follow a strain or a field, and directions in which it slides are pinned. That can leave one cell's modulus a fifth too high. The moduli are Voigt's averages, an upper bound. Neighbours are counted within 1.32 times the cation's usual distance to its three nearest anions, and their means are over the cations. The mean bond length averages each kind of bond's median. The formation energy is from the elements' crystals and molecules, whose runs had their own cutoff and k-meshes, with no correction. The electrons' responses are plain r²SCAN's. ε∞ is from our DFT code, by perturbation theory on a 3×3×3 mesh, with the cells as VASP had relaxed them. The ions' part of κ is VASP's, with Born charges from a finite field at one k-point. The spectrum is VASP's, of independent electrons on a 3×3×3 mesh, with the empty bands raised by HSE06's shift. Tauc's line is fitted where α is 30,000 to 200,000 per cm, and no gap is given where it ends well below the cells' lowest transitions. The index is at 633 nm, from our DFT code's ε∞, with that spectrum's dispersion.", "check_against_measurements": {"summary": "Against measurements on dense films and bulk glasses of oxides and oxynitrides, this method's mean error, and its root-mean-square error in a change, were: density 1% low and 5% (45 cases); Young's modulus 18% low and 21% (29 cases); index 1% high and 3% (34 cases); dielectric constant κ 3% low and 37% (76 cases); Tauc gap 13% low and 23% (31 cases, and 1 with no value). Over amorphous materials of all sorts, they were 1% high and 2% for 50 bond lengths, and 1% high and 13% for 53 coordination numbers. No formation energy or thermal conductivity was compared. Those cases had ε∞ from VASP's finite field at one k-point, so the index and κ with our DFT code's ε∞ haven't been compared with measurements.", "properties": {"density": {"bar": "met", "least_change_taken_as_resolved": "12%"}, "Young's modulus": {"bar": "missed, with an error in a change of 21% (23% among films), against a bar of 11% and 64% for predicting no change", "least_change_taken_as_resolved": "26%"}, "refractive index": {"bar": "missed, with an error in a change of 4.1% among films, against a bar of 3.5% and 19% for predicting no change", "least_change_taken_as_resolved": "7%"}, "dielectric constant κ": {"bar": "missed, with an error in a change of 37% (45% among films), against a bar of 15% and 90% for predicting no change", "least_change_taken_as_resolved": "57%"}, "mean bond length": {"bar": "missed, with an error in a change of 2.7% among films, against a bar of 2% and 22% for predicting no change", "least_change_taken_as_resolved": "4%"}, "mean coordination number": {"bar": "missed, with an error in a change of 13% (15% among films), against a bar of 10% and 69% for predicting no change", "least_change_taken_as_resolved": "17%"}}}, "atoms_in_the_cell": {"In": 30, "O": 59, "Si": 7}, "density_g_per_cm3": 5.969, "youngs_modulus_gpa": 79.759, "mean_coordination": 5.378, "mean_bond_length_angstrom": 2.081, "formation_energy_ev_per_atom": -2.017, "static_dielectric_constant": 18.667, "refractive_index": 2.029, "tauc_gap_ev": 2.509, "bulk_modulus_gpa": 102.517, "shear_modulus_gpa": 29.102, "electronic_dielectric_constant": 3.93, "hse06_gap_between_levels_at_gamma_ev": 2.379, "failures": [], "structure_from_the_learned_potential": {"cubic_cell_side_angstrom": 10.875, "positions_angstrom": {"In": [[3.357, 7.512, 3.483], [6.317, 10.38, 2.615], [1.267, 2.154, 2.03], [5.019, 9.622, 5.991], [1.739, 10.219, 7.731], [9.496, 0.458, 1.378], [2.54, 9.873, 10.864], [4.616, 7.244, 10.069], [0.82, 1.767, 9.657], [3.96, 3.709, 5.751], [9.373, 1.324, 4.343], [1.704, 5.133, 0.508], [10.667, 6.93, 5.623], [7.939, 7.053, 7.957], [7.004, 3.257, 6.928], [0.58, 8.486, 2.207], [10.214, 9.198, 9.679], [6.642, 3.052, 3.227], [8.37, 8.944, 4.555], [4.479, 1.088, 8.38], [8.102, 0.117, 7.225], [4.309, 2.241, 0.922], [9.245, 4.053, 1.676], [7.337, 7.413, 1.312], [9.231, 4.025, 9.268], [6.916, 6.035, 4.602], [2.0, 6.874, 8.341], [3.062, 10.639, 3.155], [6.599, 9.626, 9.828], [0.621, 3.957, 6.583]], "O": [[5.518, 1.406, 2.527], [7.956, 3.256, 10.827], [10.508, 4.892, 10.692], [7.838, 4.768, 3.229], [10.724, 5.007, 4.827], [9.755, 10.397, 5.501], [3.932, 7.817, 5.495], [2.514, 1.638, 3.954], [4.023, 7.627, 7.985], [1.224, 0.186, 5.807], [2.618, 0.715, 9.354], [10.874, 3.153, 8.37], [9.771, 6.955, 9.302], [6.11, 10.708, 8.128], [10.591, 2.095, 0.505], [0.735, 8.683, 6.402], [2.93, 5.987, 9.924], [3.592, 10.711, 6.897], [5.505, 6.347, 0.916], [8.603, 7.167, 5.927], [0.59, 4.262, 2.421], [4.374, 9.316, 10.131], [6.987, 9.892, 5.723], [9.259, 8.21, 0.557], [0.631, 5.901, 7.252], [2.737, 8.748, 1.85], [5.115, 3.912, 1.924], [0.032, 0.753, 2.965], [8.074, 4.856, 7.793], [5.028, 2.762, 7.328], [3.129, 5.761, 1.897], [8.615, 5.87, 0.833], [8.57, 2.281, 2.599], [0.352, 10.01, 0.634], [2.395, 4.285, 4.438], [5.643, 1.863, 10.213], [2.883, 0.703, 1.334], [6.43, 9.218, 0.975], [8.033, 1.774, 5.873], [4.983, 6.091, 3.523], [2.389, 3.115, 0.436], [0.486, 6.903, 0.829], [7.889, 0.515, 10.795], [8.326, 10.538, 3.044], [1.399, 6.663, 3.702], [2.3, 2.53, 6.506], [6.048, 6.587, 6.502], [7.217, 7.731, 3.374], [1.491, 8.718, 9.229], [7.845, 2.028, 8.595], [8.444, 9.318, 8.482], [3.547, 5.449, 6.758], [0.15, 2.43, 5.148], [5.987, 3.916, 5.081], [1.602, 9.466, 3.991], [4.74, 9.695, 3.82], [6.651, 7.487, 9.544], [10.83, 0.11, 8.65], [10.35, 8.473, 4.067]], "Si": [[9.893, 6.623, 0.063], [4.704, 5.474, 2.032], [1.586, 1.678, 5.295], [1.147, 5.038, 3.795], [4.44, 6.772, 6.66], [0.393, 9.694, 5.122], [7.314, 1.911, 10.154]]}}, "structure_relaxed_by_dft": {"cubic_cell_side_angstrom": 10.845, "positions_angstrom": {"In": [[3.235, 7.503, 3.513], [6.312, 10.314, 2.662], [1.293, 2.121, 1.991], [5.012, 9.564, 5.965], [1.732, 10.16, 7.674], [9.46, 0.479, 1.357], [2.533, 9.871, 10.802], [4.591, 7.254, 10.073], [0.714, 1.697, 9.563], [3.951, 3.681, 5.768], [9.384, 1.3, 4.314], [1.713, 5.116, 0.551], [10.644, 6.877, 5.569], [7.885, 7.066, 7.922], [6.993, 3.262, 6.902], [0.499, 8.544, 2.112], [10.165, 9.166, 9.6], [6.667, 3.045, 3.264], [8.364, 8.924, 4.542], [4.455, 1.064, 8.367], [8.108, 0.135, 7.187], [4.349, 2.256, 0.972], [9.222, 4.059, 1.673], [7.309, 7.397, 1.277], [9.192, 4.07, 9.241], [6.895, 6.051, 4.59], [1.969, 6.835, 8.336], [3.048, 10.587, 3.123], [6.582, 9.629, 9.799], [0.621, 3.907, 6.551]], "O": [[5.564, 1.399, 2.546], [7.933, 3.258, 10.808], [10.5, 4.885, 10.656], [7.828, 4.783, 3.209], [10.594, 4.922, 4.82], [9.748, 10.36, 5.489], [3.851, 7.788, 5.517], [2.562, 1.63, 3.933], [3.988, 7.614, 8.005], [1.256, 0.145, 5.74], [2.551, 0.709, 9.294], [10.793, 3.143, 8.327], [9.762, 6.943, 9.271], [6.126, 10.704, 8.091], [10.574, 2.103, 0.489], [0.712, 8.627, 6.377], [2.91, 5.99, 9.936], [3.598, 10.651, 6.888], [5.455, 6.352, 0.953], [8.582, 7.149, 5.879], [0.568, 4.209, 2.427], [4.38, 9.343, 10.088], [6.961, 9.922, 5.652], [9.276, 8.203, 0.574], [0.653, 5.854, 7.198], [2.668, 8.721, 1.791], [5.118, 3.926, 2.0], [0.097, 0.669, 2.932], [8.006, 4.888, 7.787], [5.031, 2.72, 7.303], [3.094, 5.754, 1.979], [8.579, 5.856, 0.787], [8.593, 2.278, 2.589], [0.33, 10.057, 0.536], [2.311, 4.229, 4.526], [5.634, 1.854, 10.194], [2.924, 0.696, 1.31], [6.443, 9.228, 0.973], [8.031, 1.798, 5.828], [4.955, 6.128, 3.572], [2.462, 3.143, 0.512], [0.486, 6.869, 0.868], [7.906, 0.516, 10.711], [8.333, 10.515, 3.024], [1.323, 6.589, 3.774], [2.304, 2.462, 6.523], [6.036, 6.679, 6.498], [7.203, 7.738, 3.341], [1.466, 8.692, 9.197], [7.841, 2.059, 8.555], [8.398, 9.26, 8.411], [3.585, 5.407, 6.802], [0.178, 2.382, 5.111], [5.98, 3.947, 5.087], [1.679, 9.341, 4.006], [4.71, 9.628, 3.807], [6.637, 7.471, 9.565], [10.724, 0.085, 8.503], [10.339, 8.487, 4.005]], "Si": [[9.885, 6.602, 0.061], [4.68, 5.485, 2.094], [1.622, 1.648, 5.267], [1.077, 4.966, 3.821], [4.415, 6.768, 6.676], [0.415, 9.634, 5.079], [7.3, 1.921, 10.11]]}}, "run_times": ["r²SCAN response to a field in our DFT code, 4 runs (96 to 99 atoms): 27 to 31 s each on one H100."]}